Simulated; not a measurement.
{"formula": "SnGe3Te4", "space_group": "R3m", "property": "a calculation that gave no result", "of": {"calculation": "harmonic phonons", "settings": {"functional": "r2SCAN", "listed": true, "wide": true}}, "method": {"name": "harmonic phonons, for the crystal as relaxed in r²SCAN+rVV10", "program": "dft"}, "notes": ["The remaining notes are on the crystal's structure and ground state.", "The ground state's two gaps alone don't show whether spin–orbit coupling has inverted the bands."], "caution": "Some of these results are doubtful; see the notes after them.", "structure": {"cell": {"a": 8.494, "c": 11.069}, "sites": [["Sn", "3a", 0, 0, 0], ["Ge", "9b", 0.1666, 0.8334, 0.315], ["Te", "3a", 0, 0, 0.5189], ["Te", "9b", 0.1694, 0.8306, 0.8517]], "relaxed_in": "r²SCAN+rVV10", "starting_structure": "an ordered model of a disordered alloy, made by putting other elements into a structure from the Materials Project or the Crystallography Open Database and relaxing it with the learned potential PET-OMat"}, "ground_state": {"method": "r²SCAN+rVV10", "program": "dft", "energy_above_hull_meV_per_atom": 38, "magnetic_order": "none"}, "notes_on_the_results": {"notes": ["The spectrum isn't settled, since in the runs for the forces the crystal didn't keep the energy or the gap with which it relaxed.", "The remaining notes are on the crystal's structure and ground state.", "In r²SCAN+rVV10, a gap as narrow as this crystal's is often half the real one, or less."]}, "run_times": {"this_calculation": ["r²SCAN+rVV10 single point (8 atoms, 256 k-points): 22 s on 4 vCPUs (AMD EPYC)."]}}